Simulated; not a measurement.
{"title": "Diffusion of Be through TiN, by N vacancies", "series": ["Be in conducting nitrides, on a non-metal's site", "Guests in TiN, on the N site"], "method": "Plane-wave PAW DFT in our DFT code, in a neutral periodic cell of the ideal crystal, of fixed size, at 0 K, with no zero-point energy or spin–orbit coupling. The learned potential PET-OMat-S 1.0 proposed starting structures, and gives none of the values. r²SCAN relaxed them with quicker settings: a 2×2×2 k-mesh, a smearing of 0.2 eV, coarser grids, larger cores for a host's late metals, and plane waves that fade out around 390 eV. r²SCAN's energies are single points at those structures, on a 6×6×6 mesh (interpolated from a coarser one) with that cutoff at 510 eV and a search for lower electronic and magnetic states, and are extrapolated from a smearing of 0.1 eV to none. PBEsol, RPBE and optB86b-vdW gave single points on the coarse mesh, with spin only where r²SCAN has moments and with those structures stretched to each one's own lattice, and take r²SCAN's correction for the mesh.", "search": "The potential found 7 forms and tried 66 paths between them. r²SCAN then made 8 relaxations, screened the saddles that could matter by single points, and made 2 climbing-image elastic bands, from bent starts. No saddle's vibrations were calculated. The search allows one vacancy, within 5.4 Å of the guest, and at most one host atom on a wrong site, so it leaves out clusters of vacancies. This is diffusion through the perfect lattice, while in a real film grain boundaries are often much faster.", "definitions": "The migration barrier is the highest saddle of the lowest path found on which the guest can travel without end, over the defect's lowest form. The pair has to travel as a whole, so the vacancy must also get round the guest, or leave it and come back. A binding energy is positive where the two attract. The activation energies are the highest saddle over the lone guest on its site, with and without the cost of making the vacancy, and hold at low temperature while few guests are paired. But where a vacancy costs less than the binding energy, most guests on these sites are paired in equilibrium, so the one with equilibrium vacancies counts from the pair, and equals the migration barrier. Clusters aren't allowed for. A guest that prefers another sort of site has to pay that difference too. A removed host atom goes to a reservoir at either of two limits. Each is where the host meets that pure element (hexagonal close-packed Ti; N₂ gas) or, if that comes first, where the other element's vacancies cost nothing. Each method has its own limits, which are named as in r²SCAN. These are outer bounds, which ignore antisites, the host's other compounds and any that the guest would form. A relaxation volume is by how much the defect would swell a free crystal, and directions are on the conventional cell's three axes.", "known_errors": "Against measurements, the main method's activation energies with equilibrium vacancies, taken at a pure element's chemical potential or midway between the two and not at these records' narrower limits, were 51% off on average (2.25 eV, and at worst 101% too high, for Mo in MoSi₂) for 10 cases in TiC, ZrC, NbC, NiAl, MoSi₂, TiSi₂, CoSi₂ and TiN, and 9 were too high. That misses our mark for the values. The other functionals erred alike. The cell's size and the search's limits explain a part. The rest, which wasn't tested, is probably that real samples are off stoichiometry, and diffuse by clusters of defects or along boundaries. So diffusion in a real film may be many decades faster. The barrier wasn't checked apart from the other terms. In tests, a final mesh 1.6 times as dense moved 9 barriers by 0.01 eV on average (0.4% of their size, and 0.03 eV at most), and 21 vacancies' formation energies by 0.03 eV on average (1.4% of their size, and 0.13 eV at most). Cells of twice the size moved 14 barriers by 0.09 eV on average (3.0% of their size, and 0.39 eV at most), and 12 vacancies' formation energies by 0.07 eV on average (2.3% of their size, and 0.29 eV at most). VASP in our DFT code's place moved 7 barriers by 0.01 eV on average (0.3% of their size, and 0.02 eV at most), and 4 vacancies' formation energies by 0.01 eV on average (0.3% of their size, and 0.02 eV at most). The search can miss a lower path or form. Of 53 routes that a test searched again, twice as hard and with other potentials, 4 ended with a saddle or a resting form over 0.1 eV lower, and 2 with one that much higher, by up to 23% of the barrier. Binding energies are less sure in proportion. The denser mesh moved 7 of them by 0.03 eV on average (9% of their size, and 0.06 eV at most), and the larger cells moved 10 by 0.04 eV (10%, and 0.14 eV at most).", "host": {"name": "TiN", "structure": "rock salt", "space_group": "Fm-3m (225)", "r²SCAN lattice constants, Å": [4.232, 4.232, 4.232], "r²SCAN bulk modulus, GPa": 296, "supercell": "128 sites, at least 11.97 Å from their images", "formation energy, eV per atom": {"r²SCAN": -1.95, "PBEsol": -1.93, "RPBE": -1.52, "optB86b-vdW": -1.94}, "r²SCAN mean Bader charges, e": {"Ti": 1.83, "N": -1.83}, "r²SCAN chemical potentials, in eV from the pure elements'": {"Ti-rich (where N vacancies cost nothing)": {"Ti": -0.89, "N": -3.01}, "N-rich (where Ti vacancies cost nothing)": {"Ti": -3.11, "N": -0.8}}}, "values": {"migration barrier, eV": {"r²SCAN": 2.46, "PBEsol": 2.2, "RPBE": 2.03, "optB86b-vdW": 2.26}, "vacancy's formation energy, eV": {"against pure N": {"r²SCAN": 3.01, "PBEsol": 2.77, "RPBE": 2.05, "optB86b-vdW": 2.93}, "Ti-rich (where N vacancies cost nothing)": {"r²SCAN": 0.0, "PBEsol": 0.0, "RPBE": 0.0, "optB86b-vdW": 0.0}, "N-rich (where Ti vacancies cost nothing)": {"r²SCAN": 2.22, "PBEsol": 2.54, "RPBE": 1.76, "optB86b-vdW": 2.52}}, "activation energy with equilibrium vacancies, eV": {"Ti-rich (where N vacancies cost nothing)": {"r²SCAN": 2.46, "PBEsol": 2.2, "RPBE": 2.03, "optB86b-vdW": 2.26}, "N-rich (where Ti vacancies cost nothing)": {"r²SCAN": 4.6, "PBEsol": 4.7, "RPBE": 3.74, "optB86b-vdW": 4.72}}, "binding energy of the lowest pair, eV": {"r²SCAN": 0.08, "PBEsol": 0.04, "RPBE": 0.05, "optB86b-vdW": 0.06}, "activation energy at a fixed concentration of vacancies, eV": {"r²SCAN": 2.38, "PBEsol": 2.16, "RPBE": 1.98, "optB86b-vdW": 2.2}, "r²SCAN binding energy of a pair 5.18 Å apart, partly with the quicker settings, eV": -0.01, "the path's highest hop that moves the guest": {"in which": "the guest moves 1.83 Å", "its top over the lowest pair, eV": {"r²SCAN": 2.3, "PBEsol": 1.95, "RPBE": 1.99, "optB86b-vdW": 2.04}}, "directions": "That barrier is for travel in all three dimensions.", "agreement": "r²SCAN, PBEsol, RPBE and optB86b-vdW put the migration barrier from 2.03 to 2.46 eV, a spread of 17% of r²SCAN's value."}, "rates": {"about": "Each is log₁₀ of a rate in s⁻¹, as ν exp(−E/kT) with that functional's energy. ν is 16 THz, the frequency in a sine-shaped well of the limiting hop's r²SCAN height, length and mass. That leaves out the entropy and the number of equivalent hops, which can add two or more decades, and an error of 0.1 eV is 0.75 decades at 400 °C.", "one pair's passages over the highest saddle": {"100 °C": {"r²SCAN": -20.1, "PBEsol": -16.5, "RPBE": -14.2, "optB86b-vdW": -17.4}, "400 °C": {"r²SCAN": -5.2, "PBEsol": -3.3, "RPBE": -2.0, "optB86b-vdW": -3.7}, "800 °C": {"r²SCAN": 1.6, "PBEsol": 2.9, "RPBE": 3.7, "optB86b-vdW": 2.6}}}, "the lowest form, in r²SCAN": {"form": "The guest is on a site of N, 0.01 Å from its centre. Empty site: N (4.2 Å from the guest).", "guest's nearest atoms' distances, Å": {"Ti": [2.13, 2.18, 2.18, 2.18, 2.18, 2.18]}, "guest's Bader charge, e": -0.55, "guest's Bader volume, Å³": 9.3, "guest's moment, μB": 0.0, "relaxation volume, Å³": 4.5, "atoms around the guest (x y z from it, Å)": "Ti 2.13 0.00 0.00; Ti -2.18 0.00 0.00; Ti -0.01 0.00 -2.18; Ti -0.01 -2.18 0.00; Ti -0.01 0.00 2.18; Ti -0.01 2.18 0.00; N 2.12 0.00 -2.12; N 2.12 2.12 0.00; N 2.12 0.00 2.12; N 2.12 -2.12 0.00; N -0.01 2.13 2.13; N -0.01 -2.13 -2.13; N -0.01 2.13 -2.13; N -0.01 -2.13 2.13; N -2.14 0.00 -2.13; N -2.14 -2.13 0.00; N -2.14 2.13 0.00; N -2.14 0.00 2.13"}, "the highest saddle, in r²SCAN": {"on a hop in which": "an atom of N moves 1.82 Å", "that atom's nearest atoms' distances, Å": {"Be": [1.66], "Ti": [1.87, 1.95, 2.02]}, "guest's nearest atoms' distances, Å": {"N": [1.66]}, "guest's Bader charge, e": -0.26, "guest's Bader volume, Å³": 8.7, "guest's moment, μB": 0.0, "relaxation volume, Å³": 9.4, "atoms around the guest (x y z from it, Å)": "N 1.11 1.19 0.37; Ti -0.42 2.14 -0.16; Ti 2.15 -0.41 -0.01; Ti -0.14 -0.30 2.18; Ti -0.20 -0.25 -2.25; Ti -2.30 -0.21 -0.01; Ti -0.17 -2.35 -0.03; N 1.94 -0.24 -2.13; N -0.21 1.92 -2.17; N 2.01 -0.31 2.17; N -2.40 1.93 -0.05; N 1.97 -2.41 -0.03; N -2.29 -0.21 2.10; N -0.17 -2.35 2.11; N -2.31 -0.22 -2.16; N -0.17 -2.35 -2.15; N -2.28 -2.33 -0.03; Ti 1.99 1.85 2.06; Ti 1.91 1.87 -2.16"}, "path": {"about": "Energies here are r²SCAN's with the quicker settings, over form A, which is the lowest with the final ones. These hops can be repeated without end, and each round advances the guest by 1.5 Å along [1 1 0] on average.", "forms": {"A": {"energy, eV": 0.0, "form": "The guest is on a site of N, 0.01 Å from its centre. Empty site: N (4.2 Å from the guest)."}, "B": {"energy, eV": 0.08, "form": "The guest is on a site of N, 0.05 Å from its centre. Empty site: N (2.9 Å from the guest)."}, "C": {"energy, eV": 1.96, "form": "The guest is on a site of N, 0.14 Å from its centre. Empty or shared sites: N (2.9 Å from the guest), N (2.9 Å from the guest). An atom of N lies off the sites, 1.55 Å from the guest."}, "D": {"energy, eV": 1.83, "form": "The guest lies off the sites, 1.79 Å from the nearest. Empty sites: N (1.9 Å from the guest), N (1.9 Å from the guest)."}}, "hops": [{"from": "B", "to": "C", "in which": "an atom of N moves 1.82 Å", "top, eV": 2.44}, {"from": "C", "to": "B", "in which": "an atom of N moves 1.82 Å", "top, eV": 2.44}, {"from": "B", "to": "D", "in which": "the guest moves 1.83 Å", "top, eV": 2.24}, {"from": "D", "to": "B", "in which": "the guest moves 1.83 Å", "top, eV": 2.24}]}, "run_times": ["r²SCAN relaxation of the perfect supercell, in our DFT code (128 atoms): 56 s on 16 vCPUs (AMD EPYC).", "r²SCAN single points at the full cutoff, on the fine mesh with a search for lower electronic states, and on the coarse mesh, in our DFT code, 2 runs (127 to 128 atoms): 344 to 346 s each on 32 vCPUs (AMD EPYC).", "single points in PBEsol, RPBE, optB86b-vdW, in our DFT code, 2 runs (127 to 128 atoms): 116 to 128 s each on 8 vCPUs (AMD EPYC).", "relaxations of a reference crystal or molecule in each functional, in our DFT code, 8 runs (2 atoms): 6 to 13 s each on 8 vCPUs (AMD EPYC).", "a search for forms and paths with the learned potential PET-OMat-S 1.0, which only proposes structures (127 atoms): 668 s on 8 vCPUs (AMD EPYC).", "a stretch of the search for the lowest path, which is many r²SCAN relaxations and elastic bands, in our DFT code (127 atoms): 62 s on one H100.", "r²SCAN single points at the full cutoff, on the fine mesh with a search for lower electronic states, and on the coarse mesh, in our DFT code, 5 runs (127 to 128 atoms): 34 to 51 s each on one H100.", "single points in PBEsol, RPBE, optB86b-vdW, in our DFT code, 2 runs (127 to 128 atoms): 10 to 27 s each on one H100.", "a search for single sites' forms with the learned potential PET-OMat-S 1.0, which only proposes structures, 2 runs (127 to 128 atoms): 64 to 340 s each on 4 vCPUs (AMD EPYC).", "r²SCAN relaxations of one site, in our DFT code, 2 runs (127 to 128 atoms): 56 to 105 s each on 8 vCPUs (AMD EPYC, AMD EPYC 9755)."]}